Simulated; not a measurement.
{"compound": "Ga2(NHtBu)2(NMe2)4", "formula": "C16H44Ga2N6", "g_per_mol": 460.0, "ligands_with_charges_guessed_from_their_bond_lengths": {"NHtBu": "CC(C)(C)[NH-], bound by 1 N to 2 metal atoms in the start", "NMe2": "C[N-]C, bound by 1 N in the start"}, "crystal": "This packing is hypothetical. The start is the measured structure of Al2(NHtBu)2(NMe2)4 (at 180 K, Hansmann et al., 2011, doi:10.1039/c1sc00154j; COD 1515603), with its Al replaced by Ga. A real crystal of the compound, if there is one, may pack or join in another way, which would probably make it less volatile. As it's used here, it's in P2_1/c and is made of molecules, with 2 C16H44Ga2N6 in a primitive cell.", "method": "Plane-wave PAW DFT in VASP 6.6.1, at 520 eV, without spin–orbit coupling. rev-vdW-DF2 relaxed the crystal, with its cell and in its starting symmetry unless a mode at Γ proved clearly unstable, and the free molecule. r²SCAN-D4, r²SCAN+rVV10 and, in all but the dearest crystals, PBE0-D4 are single points on those structures. The compound is taken to stay this crystal and to evaporate whole: melting, other crystal forms, the loss of a ligand and decomposition weren't calculated, so a value doesn't show that it can be sublimed. Each molecule is in a cube that keeps it over 9 Å from its images, with a dipole correction. The crystal's k-mesh is 2×2×1 for its energies, in a primitive cell of 8.6×9.3×15.6 Å, and repeats over at least 10.5 Å for its relaxation. PBE0's exact exchange is cut off at 7 Å in both phases. No other size of molecule was tried in the vapour. Its vibrations weren't calculated, so it has no vapour pressure, and the crystal's stability is untested.", "known_errors": ["In a check against measurements, rev-vdW-DF2 met our marks for enthalpies and temperatures, but missed our mark for changes between like compounds. They're mostly halides, carbonyls, cyclopentadienyls and β-diketonates, with no amide or alkoxide. Some vibrations, single points and gases' shapes were redone after its first scores.", "On 69 measured crystals the enthalpy's mean error was 13% in rev-vdW-DF2, 13% in r²SCAN-D4, 19% in r²SCAN+rVV10 and 11% in PBE0-D4, with biases of +8%, +3%, +17% and +3%. Part of that is the measurements', as two of one compound differ by 13% on average, in the 39 that have several. In rev-vdW-DF2 the change between 92 like pairs was off by 14 kJ/mol (81% of its mean size), with the right sign in 40 of the 53 changes of 10 kJ/mol or more.", "On 29, the kelvins at which a measured pressure is reached were off by 8%, 12%, 8% and 12%, in that order of methods, and the pressures by a mean 1.0, 1.6, 1.0 and 1.7 powers of ten. For the 16 metal-organics, hypothetical packings included, log10 of the calculated pressure over the measured one averaged +1.2, +1.9, +0.1 and +2.4, and 9 M(acac)3's entropies of sublimation were 12 to 20% too high, which r²SCAN+rVV10's high enthalpies offset.", "Hypothetical packings were off by 24% in 25 enthalpies and 15% in 6 temperatures, in rev-vdW-DF2. The worst temperature, ZrBr4's, was off by -44%.", "A second DFT program, our DFT code, repeated 44 early crystals' static energies on the same structures. It differed by a mean 1.5% in r²SCAN+rVV10, but was always lower in rev-vdW-DF2: by 4 to 7% for compounds with carbon, and by up to 18% for halides.", "In small crystals, 680 eV (six tested) or finer grids (five) moved the static energies by 0.6% at most. Another 3 Å on the least vacuum and the mesh's least repeat (eleven) moved them by up to 0.3%, or 2% in SbI3. A larger cell for the vibrations moved six crystals' entropies by up to 1.6%, and their lowest optical modes by up to 7%, but in 39 whose first cell had forces of over 0.04 eV/Å it moved the entropy by up to 6%, and in 17 of those a low mode by 10 to 58%. ", "For a random 30 early molecules of over 35 atoms, a longer search of the gas's shapes, from another seed, gained at most 0.6 kJ/mol (0.3% of the static energy). "], "spin": {"net_unpaired_electrons": "0", "about": "No other spin of the crystal's own molecule was calculated. The monomer's spin was chosen separately."}, "sublimation": [{"change": "Ga2(NHtBu)2(NMe2)4, crystal → Ga2(NHtBu)2(NMe2)4, gas", "static_energy_kJ_per_mol": {"rev-vdW-DF2": 138.1, "r²SCAN-D4": 127.2, "r²SCAN+rVV10": 146.0, "PBE0-D4": 114.5, "range": "31.5 kJ/mol, 24% of their mean size"}, "enthalpy_at_298_K_kJ_per_mol_guessed_as_2RT_less": {"rev-vdW-DF2": 133.1, "r²SCAN-D4": 122.2, "r²SCAN+rVV10": 141.1, "PBE0-D4": 109.5, "range": "31.6 kJ/mol, 25% of their mean size"}}, {"change": "1/2 Ga2(NHtBu)2(NMe2)4, crystal → GaC8H22N3 (the monomer), gas", "static_energy_kJ_per_mol": {"rev-vdW-DF2": 162.7, "r²SCAN-D4": 167.0, "r²SCAN+rVV10": 178.7, "PBE0-D4": 160.1, "range": "18.6 kJ/mol, 11% of their mean size"}, "enthalpy_at_298_K_kJ_per_mol_guessed_as_2RT_less": {"rev-vdW-DF2": 157.7, "r²SCAN-D4": 162.1, "r²SCAN+rVV10": 173.7, "PBE0-D4": 155.1, "range": "18.6 kJ/mol, 11% of their mean size"}}], "parts_of_the_first_static_energy_kJ_per_mol": {"parting_the_rigid_molecules_in_rev-vdW-DF2": 139.4, "their_relaxing_in_the_gas_in_rev-vdW-DF2": -1.3, "the_D4_term_of_r²SCAN-D4": 86.8, "the_D4_term_of_PBE0-D4": 133.6}, "in_rev-vdW-DF2": {"mean_bonds_Å": {"relaxed_crystal": {"Ga–N": 1.95}, "gas": {"Ga–N": 1.947}}, "crystal": {"density_g_per_cm3": 1.363, "short_contacts_between_molecules_Å": {"H···H": 2.11, "C···H": 2.8, "N···H": 2.92}, "space_group": "P2_1/c", "hall_symbol": "-P 2ybc", "cell_Å_and_degrees": [8.595, 15.581, 9.561, 90.0, 118.9, 90.0], "fractional_sites": "Ga 0.3947 0.9762 0.8275; N 0.2383 0.8834 0.7495; N 0.3984 0.0339 0.6577; N 0.6493 0.9645 0.0054; C 0.2319 0.8316 0.6211; C 0.1645 0.8380 0.8355; C 0.2322 0.0562 0.5184; C 0.5430 0.0868 0.6704; C 0.6575 0.8137 0.0870; C 0.7540 0.8535 0.8864; C 0.9403 0.8968 0.1729; C 0.7501 0.8819 0.0381; H 0.3075 0.7703 0.6642; H 0.2867 0.8671 0.5551; H 0.0927 0.8135 0.5344; H 0.0223 0.8220 0.7556; H 0.1702 0.8763 0.9350; H 0.2335 0.7761 0.8873; H 0.1909 0.1240 0.5204; H 0.1240 0.0143 0.5077; H 0.2423 0.0491 0.4074; H 0.5559 0.0811 0.5606; H 0.6715 0.0669 0.7713; H 0.5255 0.1564 0.6864; H 0.6534 0.8332 0.1960; H 0.7292 0.7523 0.1105; H 0.5203 0.8032 0.9908; H 0.6186 0.8424 0.7874; H 0.8303 0.7935 0.9079; H 0.8175 0.9028 0.8477; H 0.0054 0.9482 0.1401; H 0.0211 0.8381 0.1974; H 0.9414 0.9164 0.2842; H 0.7198 0.0084 0.9778"}, "gas": {"Ga2(NHtBu)2(NMe2)4": {"search": "The learned potential OrbMol-v2 relaxed 40 shaken starts, with any groups turned, and no other isomer tried. DFT relaxed the shape that it has in the crystal's start, and the potential's lowest. They ended within 0.3 kJ/mol.", "ligand_atoms_at_bonding_distance": "Ga has 4 N (×2)", "dipole_D": 0.0, "structure_Å": "Ga -0.098 1.146 -0.947; Ga 0.098 -1.146 0.947; N 1.220 1.633 -2.173; N -1.556 2.301 -1.078; N -1.220 -1.633 2.173; N 1.556 -2.301 1.078; N 0.311 0.872 1.022; N -0.311 -0.872 -1.022; C 1.550 3.031 -2.356; C 2.230 0.759 -2.719; C -2.041 2.702 -2.383; C -2.515 2.572 -0.034; C -1.550 -3.031 2.356; C -2.230 -0.759 2.719; C 2.041 -2.702 2.383; C 2.515 -2.572 0.034; C 2.769 1.073 1.012; C 1.325 3.050 1.577; C 1.490 1.118 3.174; C -2.769 -1.073 -1.012; C -1.325 -3.050 -1.577; C -1.490 -1.118 -3.174; C 1.478 1.528 1.696; C -1.478 -1.528 -1.696; H 2.504 3.319 -1.855; H 0.751 3.673 -1.954; H 1.673 3.277 -3.432; H 2.383 0.954 -3.801; H 1.947 -0.302 -2.623; H 3.228 0.877 -2.233; H -2.974 2.169 -2.681; H -1.279 2.508 -3.154; H -2.277 3.787 -2.406; H -2.776 3.651 -0.005; H -2.119 2.313 0.961; H -3.475 2.018 -0.160; H -2.504 -3.319 1.855; H -0.751 -3.673 1.954; H -1.673 -3.277 3.432; H -2.383 -0.954 3.801; H -1.947 0.302 2.623; H -3.228 -0.877 2.233; H 2.974 -2.169 2.681; H 1.279 -2.508 3.154; H 2.277 -3.787 2.406; H 2.776 -3.651 0.005; H 2.119 -2.313 -0.961; H 3.475 -2.018 0.160; H 2.882 -0.019 1.085; H 3.638 1.546 1.494; H 2.765 1.356 -0.052; H 1.306 3.362 0.522; H 2.163 3.564 2.073; H 0.389 3.390 2.052; H 0.557 1.425 3.676; H 2.332 1.594 3.702; H 1.592 0.026 3.279; H -2.882 0.019 -1.085; H -3.638 -1.546 -1.494; H -2.765 -1.356 0.052; H -1.306 -3.362 -0.522; H -2.163 -3.564 -2.073; H -0.389 -3.390 -2.052; H -0.557 -1.425 -3.676; H -2.332 -1.594 -3.702; H -1.592 -0.026 -3.279; H -0.525 1.210 1.518; H 0.525 -1.210 -1.518"}, "GaC8H22N3 (the monomer)": {"search": "The learned potential OrbMol-v2 relaxed 40 shaken starts, with its groups turned and its ligands swung about the metal. DFT relaxed the shape that it has in the crystal's start, and the potential's lowest. The second ended lower, by 0.7 kJ/mol.", "net_unpaired_electrons": 0, "ligand_atoms_at_bonding_distance": "Ga has 3 N", "dipole_D": 0.56, "structure_Å": "Ga -0.156 0.365 0.330; N 1.333 0.268 1.389; N -1.614 1.241 1.010; N -0.378 -0.332 -1.346; C 2.688 0.163 0.896; C 1.247 0.167 2.833; C -1.534 2.250 2.045; C -2.949 1.074 0.475; C 0.874 -2.419 -1.080; C -0.688 -2.085 -3.005; C 1.475 -0.819 -2.927; C 0.324 -1.393 -2.077; H -1.027 0.182 -1.941; H 3.334 0.954 1.331; H 2.721 0.276 -0.198; H 3.156 -0.812 1.152; H 1.675 -0.790 3.199; H 0.201 0.213 3.169; H 1.805 0.985 3.336; H -1.907 3.231 1.684; H -0.495 2.392 2.375; H -2.143 1.980 2.934; H -3.672 0.799 1.272; H -2.968 0.277 -0.282; H -3.329 2.007 0.005; H 1.586 -1.956 -0.380; H 1.400 -3.229 -1.609; H 0.053 -2.861 -0.495; H -1.513 -2.515 -2.418; H -0.209 -2.890 -3.584; H -1.113 -1.362 -3.722; H 1.088 -0.072 -3.638; H 1.987 -1.609 -3.501; H 2.218 -0.322 -2.286"}}}, "run_times": ["r²SCAN single point on a molecule, to choose its spin, in VASP (68 atoms): 64 s on 32 vCPUs (AMD EPYC).", "rev-vdW-DF2 relaxation of a crystal and its cell in VASP (136 atoms): 943 s on 16 vCPUs (AMD EPYC).", "single points on a crystal, up to r²SCAN+rVV10, in VASP (136 atoms): 337 s on 16 vCPUs (AMD EPYC).", "single points on a crystal, up to PBE0, in VASP (136 atoms): 1,367 s on 16 vCPUs (AMD EPYC).", "rev-vdW-DF2 single point on a molecule in its crystal's shape, in VASP (68 atoms): 108 s on 32 vCPUs (AMD EPYC).", "a search of a molecule's shapes, with the learned potential OrbMol-v2, 3 runs (34 to 68 atoms): 134 to 176 s each on 8 vCPUs (AMD EPYC, Intel Xeon).", "rev-vdW-DF2 relaxation of a molecule in VASP, 2 runs (68 atoms): 261 to 409 s each on 32 vCPUs (AMD EPYC, Intel Xeon).", "single points on a molecule, up to r²SCAN+rVV10, in VASP (68 atoms): 527 s on 32 vCPUs (AMD EPYC).", "single points on a molecule, up to PBE0, in VASP (68 atoms): 287 s on 32 vCPUs (AMD EPYC).", "r²SCAN single point on a molecule, to choose its spin, in VASP (34 atoms): 50 s on 16 vCPUs (AMD EPYC).", "rev-vdW-DF2 relaxation of a molecule in VASP, 2 runs (34 atoms): 708 to 860 s each on 16 vCPUs (Intel Xeon).", "single points on a molecule, up to r²SCAN+rVV10, in VASP (34 atoms): 323 s on 16 vCPUs (AMD EPYC).", "single points on a molecule, up to PBE0, in VASP (34 atoms): 158 s on 16 vCPUs (AMD EPYC)."]}